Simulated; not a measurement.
{"title": "Diffusion of Rh through Ti₃SiC₂, by Si vacancies", "series": ["Guests in Ti₃SiC₂, on the Si site", "Rh in conducting carbides, on a non-metal's site"], "method": "Plane-wave PAW DFT in our DFT code, in a neutral periodic cell of the ideal crystal, of fixed size, at 0 K, with no zero-point energy or spin–orbit coupling. The learned potential PET-OMat-S 1.0 proposed starting structures, and gives none of the values. r²SCAN relaxed them with quicker settings: a 2×2×2 k-mesh, a smearing of 0.2 eV, coarser grids, larger cores for a host's late metals, and plane waves that fade out around 390 eV. r²SCAN's energies are single points at those structures, on a 6×6×4 mesh (interpolated from a coarser one) with that cutoff at 450 eV and a search for lower electronic and magnetic states, and are extrapolated from a smearing of 0.1 eV to none. PBEsol, RPBE and optB86b-vdW gave single points on the coarse mesh, with spin only where r²SCAN has moments and with those structures stretched to each one's own lattice, and take r²SCAN's correction for the mesh.", "search": "The potential found 8 forms and tried 72 paths between them. r²SCAN then made 16 relaxations, screened the saddles that could matter by single points, and made 19 climbing-image elastic bands, from bent starts. No saddle's vibrations were calculated. The search allows one vacancy, within 6.1 Å of the guest, and at most one host atom on a wrong site, so it leaves out clusters of vacancies. This is diffusion through the perfect lattice, while in a real film grain boundaries are often much faster.", "definitions": "The migration barrier is the highest saddle of the lowest path found on which the guest can travel without end, over the defect's lowest form. The pair has to travel as a whole, so the vacancy must also get round the guest, or leave it and come back. A binding energy is positive where the two attract. The activation energies are the highest saddle over the lone guest on its site, with and without the cost of making the vacancy, and hold at low temperature while few guests are paired. But where a vacancy costs less than the binding energy, most guests on these sites are paired in equilibrium, so the one with equilibrium vacancies counts from the pair, and equals the migration barrier. Clusters aren't allowed for. A guest that prefers another sort of site has to pay that difference too. A removed host atom joins its own pure element (hexagonal close-packed Ti; diamond-cubic Si; diamond), so energies for different sites aren't for one equilibrium. A relaxation volume is by how much the defect would swell the crystal at a fixed shape (which the bulk modulus also assumes), and directions are on the conventional cell's three axes.", "known_errors": "Against measurements, the main method's activation energies with equilibrium vacancies, taken at a pure element's chemical potential or midway between the two and not at these records' narrower limits, were 51% off on average (2.25 eV, and at worst 101% too high, for Mo in MoSi₂) for 10 cases in TiC, ZrC, NbC, NiAl, MoSi₂, TiSi₂, CoSi₂ and TiN, and 9 were too high. That misses our mark for the values. The other functionals erred alike. The cell's size and the search's limits explain a part. The rest, which wasn't tested, is probably that real samples are off stoichiometry, and diffuse by clusters of defects or along boundaries. So diffusion in a real film may be many decades faster. The barrier wasn't checked apart from the other terms. In tests, a final mesh 1.6 times as dense moved 9 barriers by 0.01 eV on average (0.4% of their size, and 0.03 eV at most), and 21 vacancies' formation energies by 0.03 eV on average (1.4% of their size, and 0.13 eV at most). Cells of twice the size moved 14 barriers by 0.09 eV on average (3.0% of their size, and 0.39 eV at most), and 12 vacancies' formation energies by 0.07 eV on average (2.3% of their size, and 0.29 eV at most). VASP in our DFT code's place moved 7 barriers by 0.01 eV on average (0.3% of their size, and 0.02 eV at most), and 4 vacancies' formation energies by 0.01 eV on average (0.3% of their size, and 0.02 eV at most). The search can miss a lower path or form. Of 53 routes that a test searched again, twice as hard and with other potentials, 4 ended with a saddle or a resting form over 0.1 eV lower, and 2 with one that much higher, by up to 23% of the barrier. Binding energies are less sure in proportion. The denser mesh moved 7 of them by 0.03 eV on average (9% of their size, and 0.06 eV at most), and the larger cells moved 10 by 0.04 eV (10%, and 0.14 eV at most).", "doubts": ["Some of these results are doubtful; see the notes after them."], "host": {"name": "Ti₃SiC₂", "structure": "layered MAX phase", "space_group": "P6_3/mmc (194)", "r²SCAN lattice constants, Å": [3.067, 3.067, 17.681], "r²SCAN bulk modulus, GPa": 193, "supercell": "192 sites, at least 12.27 Å from their images", "formation energy, eV per atom": {"r²SCAN": -0.97, "PBEsol": -0.93, "RPBE": -0.86, "optB86b-vdW": -0.93}, "r²SCAN mean Bader charges, e": {"Ti": 1.63, "Si": -1.05, "C": -1.92}}, "values": {"migration barrier, eV": {"r²SCAN": 0.74, "PBEsol": 0.8, "RPBE": 0.75, "optB86b-vdW": 0.75}, "vacancy's formation energy, eV": {"against pure Si": {"r²SCAN": 2.04, "PBEsol": 2.48, "RPBE": 1.96, "optB86b-vdW": 2.3}}, "activation energy with equilibrium vacancies, eV": {"against pure Si": {"r²SCAN": 2.82, "PBEsol": 3.25, "RPBE": 2.72, "optB86b-vdW": 3.07}}, "binding energy of the lowest pair, eV": {"r²SCAN": -0.04, "PBEsol": 0.03, "RPBE": -0.01, "optB86b-vdW": -0.01}, "activation energy at a fixed concentration of vacancies, eV": {"r²SCAN": 0.78, "PBEsol": 0.77, "RPBE": 0.76, "optB86b-vdW": 0.77}, "r²SCAN binding energy of a pair 5.31 Å apart, eV": -0.04, "the path's highest hop that moves the guest": {"in which": "the guest moves 3.43 Å", "its top over the lowest pair, eV": {"r²SCAN": 0.39, "PBEsol": 0.23, "RPBE": 0.3, "optB86b-vdW": 0.17}}, "directions": "That barrier is for travel within the (0 0 1) plane or any equivalent. No way in all three dimensions was established. A vacancy that goes further than 6.1 Å from the guest wasn't tried, and might open more directions at that barrier.", "agreement": "r²SCAN, PBEsol, RPBE and optB86b-vdW put the migration barrier from 0.74 to 0.80 eV, a spread of 8% of r²SCAN's value."}, "rates": {"about": "Each is log₁₀ of a rate in s⁻¹, as ν exp(−E/kT) with that functional's energy. ν is 3.2 THz, the frequency in a sine-shaped well of the limiting hop's r²SCAN height, length and mass. That leaves out the entropy and the number of equivalent hops, which can add two or more decades, and an error of 0.1 eV is 0.75 decades at 400 °C.", "one pair's passages over the highest saddle": {"100 °C": {"r²SCAN": 2.5, "PBEsol": 1.7, "RPBE": 2.4, "optB86b-vdW": 2.3}, "400 °C": {"r²SCAN": 7.0, "PBEsol": 6.5, "RPBE": 6.9, "optB86b-vdW": 6.9}, "800 °C": {"r²SCAN": 9.0, "PBEsol": 8.8, "RPBE": 9.0, "optB86b-vdW": 9.0}}}, "the lowest form, in r²SCAN": {"form": "The guest is on a site of Si, 0.06 Å from its centre. Empty site: Si (5.3 Å from the guest).", "guest's nearest atoms' distances, Å": {"Si": [2.66, 2.67, 2.69, 2.73, 2.79, 2.81], "Ti": [2.75, 2.75, 2.76, 2.76, 2.79, 2.79]}, "guest's Bader charge, e": -1.27, "guest's Bader volume, Å³": 19.7, "guest's moment, μB": 0.0, "relaxation volume, Å³": 5.8, "atoms around the guest (x y z from it, Å)": "Si -1.37 -2.28 0.00; Si -2.67 -0.02 0.00; Si 1.41 -2.29 0.00; Si -1.30 2.40 0.00; Ti 0.05 -1.71 -2.15; Ti 0.05 -1.71 2.16; Ti -1.47 0.92 -2.15; Ti -1.47 0.92 2.15; Si 2.79 0.01 0.00; Ti 1.55 0.91 2.14; Ti 1.55 0.91 -2.14; Si 1.40 2.44 0.00"}, "the highest saddle, in r²SCAN": {"on a hop in which": "an atom of Si moves 2.91 Å", "guest's nearest atoms' distances, Å": {"Si": [2.4, 2.59, 2.6], "Ti": [2.61, 2.61, 2.66, 2.67]}, "guest's Bader charge, e": -1.41, "guest's Bader volume, Å³": 22.8, "guest's moment, μB": 0.0, "relaxation volume, Å³": 6.0, "atoms around the guest (x y z from it, Å)": "Si 1.48 1.88 0.00; Si 2.32 -1.14 0.00; Si -2.50 0.72 0.00; Ti -1.45 0.04 2.17; Ti -1.45 0.04 -2.17; Ti 1.58 0.05 2.14; Ti 1.58 0.05 -2.15; Ti 0.07 -2.60 2.00; Ti 0.07 -2.60 -2.01; C 0.05 0.92 3.22; C 0.05 0.92 -3.23; Ti 0.07 2.65 2.06; Ti 0.07 2.65 -2.06"}, "path": {"about": "Energies here are r²SCAN's with the quicker settings, over form A, which is the lowest with the final ones. These hops can be repeated without end, and each round advances the guest by 2.66 Å along [1 2 0] on average.", "forms": {"A": {"energy, eV": 0.0, "form": "The guest is on a site of Si, 0.06 Å from its centre. Empty site: Si (5.3 Å from the guest)."}, "B": {"energy, eV": 0.05, "form": "The guest is on a site of Si, 0.2 Å from its centre. Empty or shared sites: Si (3.2 Å from the guest), Si (3.2 Å from the guest). An atom of Si lies off the sites, 2.55 Å from the guest."}, "C": {"energy, eV": 0.22, "form": "The guest lies off the sites, 0.75 Å from the nearest. Empty sites: Si (0.7 Å from the guest), Si (2.4 Å from the guest)."}, "D": {"energy, eV": 0.21, "form": "The guest lies off the sites, 0.74 Å from the nearest. Empty sites: Si (0.7 Å from the guest), Si (3.3 Å from the guest)."}}, "hops": [{"from": "A", "to": "B", "in which": "an atom of Si moves 3.21 Å", "top, eV": 0.61}, {"from": "B", "to": "B", "in which": "the guest moves 3.43 Å", "top, eV": 0.35}, {"from": "B", "to": "C", "in which": "the guest moves 0.95 Å", "top, eV": 0.28}, {"from": "C", "to": "D", "in which": "an atom of Si moves 2.91 Å", "top, eV": 0.71}, {"from": "D", "to": "B", "in which": "an atom of Si moves 0.7 Å and the guest moves 0.64 Å", "top, eV": 0.22}, {"from": "B", "to": "A", "in which": "an atom of Si moves 3.21 Å", "top, eV": 0.61}]}, "notes_on_the_results": {"doubts": ["The search stopped with hops still untried that might give a lower path."]}, "run_times": ["r²SCAN relaxation of the perfect supercell, in our DFT code (192 atoms): 189 s on 16 vCPUs (AMD EPYC).", "r²SCAN single points at the full cutoff, on the fine mesh with a search for lower electronic states, and on the coarse mesh, in our DFT code, 2 runs (191 to 192 atoms): 899 to 1,471 s each on 32 vCPUs (AMD EPYC).", "single points in PBEsol, RPBE, optB86b-vdW, in our DFT code, 2 runs (191 to 192 atoms): 313 to 445 s each on 8 vCPUs (AMD EPYC, Intel Xeon).", "relaxations of a reference crystal or molecule in each functional, in our DFT code, 10 runs (1 to 12 atoms): 5 to 29 s each on 8 vCPUs (AMD EPYC).", "a search for forms and paths with the learned potential PET-OMat-S 1.0, which only proposes structures (191 atoms): 802 s on 8 vCPUs (Intel Xeon).", "a stretch of the search for the lowest path, which is many r²SCAN relaxations and elastic bands, in our DFT code (191 atoms): 2,425 s on one H100.", "r²SCAN single points at the full cutoff, on the fine mesh with a search for lower electronic states, and on the coarse mesh, in our DFT code, 6 runs (191 to 192 atoms): 38 to 93 s each on one H100.", "single points in PBEsol, RPBE, optB86b-vdW, in our DFT code, 2 runs (191 to 192 atoms): 15 to 72 s each on one H100.", "a search for single sites' forms with the learned potential PET-OMat-S 1.0, which only proposes structures, 2 runs (191 to 192 atoms): 104 to 1,335 s each on 4 vCPUs (AMD EPYC).", "r²SCAN relaxations of one site, in our DFT code, 2 runs (191 to 192 atoms): 210 to 941 s each on 8 vCPUs (AMD EPYC, AMD EPYC 9755)."]}